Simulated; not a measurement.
{"formula": "TbTmAg2O4", "space_group": "P-3m1", "property": "effective masses", "method": {"name": "r²SCAN without spin–orbit coupling or phonons, as the bare bands' conductivity masses, averaged over each edge's carriers at 300 K", "program": "Our DFT code and BoltzTraP2 26.3.1", "known_error": "We have no test with 4f electrons in the core, and in our tests against HSE06 with spin–orbit coupling, r²SCAN's mean masses were 8% off for the electrons of 12 semiconductors and 13% off for the holes of nine, which were mostly too light."}, "notes": ["A carrier's mass is the harmonic mean over directions.", "The distance to the next band is the least at one k-point, among the states within 0.1 eV of the edge.", "Real 4f levels, which are left out, can lie within the gap, and then take the place of a band edge.", "The remaining notes are on the crystal's structure and ground state.", "Tb and Tm are calculated as trivalent, with their 4f electrons held in the core, so those moments and levels are left out. Their PAW files are pslibrary's, regenerated with an added f projector that was set by agreement with VASP.", "Tb's filled 4f level can really lie above the anions' bands, and narrow the gap greatly. Tm's empty 4f level may really lie below the conduction band, and narrow the gap.", "r²SCAN puts Cu's and Ag's filled d levels too high, so such a compound's gap is typically 0.8 to 1.5 eV too narrow, and can close."], "values": {"electron_mass_mₑ": 0.6, "electron_masses_by_direction_mₑ": {"in the ab plane": 0.87, "along c": 0.37}, "electron_density_of_states_mass_mₑ": 0.63, "effective_density_of_conduction_states_at_300_K_per_cm3": 1.3e+19, "conduction_bottom_at": "Γ", "distance_to_the_next_conduction_band_eV": 1.11, "hole_mass_mₑ": 2.4, "hole_masses_by_direction_mₑ": {"in the ab plane": 1.8, "along c": 6.6}, "hole_density_of_states_mass_mₑ": 11, "effective_density_of_valence_states_at_300_K_per_cm3": 9.6e+20, "valence_top_at": "M", "distance_to_the_next_valence_band_eV": 0.0}, "structure": {"cell": {"a": 3.474, "c": 12.413}, "sites": [["Ag", "2d", "1/3", "2/3", 0.2525], ["Tb", "1a", 0, 0, 0], ["Tm", "1b", 0, 0, 0.5], ["O", "2d", "1/3", "2/3", 0.0866], ["O", "2d", "1/3", "2/3", 0.4185]], "relaxed_in": "r²SCAN", "starting_structure": "a calculated one from the Open Quantum Materials Database"}, "ground_state": {"method": "r²SCAN", "program": "our DFT code", "energy_above_hull_meV_per_atom": 7, "magnetic_order_without_4f_moments": "none"}, "run_times": {"this_property": ["Our DFT code, r²SCAN single point with band energies (8 atoms, 98 k-points, bands at 69 k-points): 12 s on 4 vCPUs (Intel Xeon).", "Our DFT code, r²SCAN single point with band energies, 4 runs (8 atoms, 98 k-points): from 5 s (bands at 268 k-points) to 9 s (bands at 252 k-points) on 16 vCPUs (Intel Xeon), summing to 30 s.", "BoltzTraP2, band interpolation and Boltzmann transport (8 atoms, 4 bands, 549 irreducible k-points): 12 s on 4 vCPUs (AMD EPYC).", "Together these used 9.6 vCPU-minutes."]}}